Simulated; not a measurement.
{"formula": "CsTmZnSe3", "space_group": "Cmcm", "property": "point defect", "of": {"defect": "Al on Zn's site"}, "method": {"name": "HSE06 supercell at one k-point, with the atoms held where r²SCAN+rVV10 left them after a search in PBEsol, and corrected for its size", "program": "VASP 6.6.1, with our DFT code for the band gap and the permittivities, and pydefect 0.10.1 for the correction"}, "notes": ["Charges from +1 to −1 were calculated, in a supercell of 48 atoms whose images lie 10.0 Å apart. There, at one mean-value k-point, away from Γ, VASP relaxed twelve defect structures with PBEsol, and then, with r²SCAN+rVV10, the best at each charge that the defect held. A relaxation stops, often at its first step in the second functional, once it is predicted to gain under 4 meV more in the first or 8 meV in the second, and that gain is counted. One that runs out of steps may have up to 50 meV left. The size correction (after Kumagai and Oba) uses a static permittivity of 6.7 to 12.2 by axis.", "Only the nearest neighbours are listed, so longer bonds may be left out.", "The remaining notes are on the crystal's structure and ground state.", "Tm is calculated as trivalent, with its 4f electrons held in the core, so their moment and levels are left out. Its PAW file is pslibrary's, regenerated with an added f projector that was set by agreement with VASP.", "Tm's empty 4f level may really lie below the conduction band, and narrow the gap.", "The gap in r²SCAN+rVV10 is usually too narrow, unless a real 4f level lies inside it."], "caution": "Some of these results are doubtful; see the notes after them.", "structure": {"cell": {"a": 4.08, "b": 15.806, "c": 10.761}, "sites": [["Cs", "4c", 0, 0.2583, 0.25], ["Tm", "4a", 0, 0, 0], ["Zn", "4c", 0, 0.5407, 0.25], ["Se", "4c", 0, 0.946, 0.25], ["Se", "8f", 0, 0.3822, 0.5556]], "relaxed_in": "r²SCAN+rVV10", "starting_structure": "a measured one from the Crystallography Open Database"}, "values": {"host_band_gap_eV": 3.07, "stable_charges": null, "transition_levels": [{"charges": "+1/-1", "above_valence_band_eV": null, "below_conduction_band_eV": null}]}, "ground_state": {"method": "r²SCAN+rVV10", "program": "our DFT code", "energy_above_hull_meV_per_atom": 0, "magnetic_order_without_4f_moments": "none"}, "notes_on_the_results": {"notes": ["VASP then ran HSE06 on two of the defect's structures and on the perfect cell, with the atoms held. Those are the states that were stable in r²SCAN or might become so, and the hybrid hasn't tested any other charge. The valence-band top is the perfect cell's highest level, moved by r²SCAN's step from its k-point to the true top, and the gap of 3.1 eV is HSE06's by our DFT code. The 4f electrons of Tm are held in the core, so any band edge, level or trapping that they would bring is left out.", "As the Fermi level rises through the gap, the defect's charge seems to go from +1 to −1. (+1/−1) isn't settled: at a charge of 0, the search for a trapped electron found only one that has at most a quarter of its orbital on any one atom, and whose depth this method can't give. Whatever that state's energy, the charges +1 and −1 cross 2.93 eV above the valence-band top and 0.14 eV below the conduction-band bottom, so the donor level is at least that deep. The charge of −1 may not be stable at all, since the state at a charge of 0 may lie lower.", "Counting from the valence-band top, the study from r²SCAN+rVV10's energies, in the same gap, has (+1/−1) unsettled at 2.80 eV.", "At a charge of +1, it has 4 Se at 2.36 to 2.44 Å, where Zn had 4 Se at 2.42 to 2.53 Å. At a charge of −1, it has 3 Se at 2.39 to 2.49 Å and 1 Zn at 2.47 Å, where Zn had 4 Se at 2.42 to 2.53 Å (of which 1 Se is now 3.16 Å away), and lies 0.8 Å off the site, and one Zn atom has moved 1.2 Å towards the defect's site.", "HSE06 often makes so wide a gap too narrow, by a few tenths of an eV or, in the widest, by over 2 eV, so levels may lie further from one edge or both than is given, and one just inside the true gap may be missed."], "on_the_method": {"known_error": "Twenty donors' levels were 0.13 eV from measured ones on average, but the eight deeper than 0.1 eV were 0.3 off and the worst 1.2."}}, "run_times": {"this_property": ["Our DFT code, r²SCAN single point, 2 runs (12 atoms): 14 s (48 k-points) and 20 s (120 k-points) on 4 vCPUs (Intel Xeon).", "Our DFT code, r²SCAN single point with band energies (12 atoms, 48 k-points, bands at 52 k-points): 13 s on 16 vCPUs (Intel Xeon).", "Our DFT code, r²SCAN single point with band energies, 2 runs (12 atoms): 13 s (48 k-points, bands at 8 k-points) and 27 s (81 k-points, bands at 4 k-points) on 4 vCPUs (Intel Xeon).", "Our DFT code, HSE06 single point with band energies (12 atoms, 48 k-points, bands at 1 k-point): 2.8 min on 16 vCPUs (Intel Xeon).", "Our DFT code, r²SCAN DFPT Γ-point phonons, permittivity and Born charges with their ground state (12 atoms, 81 k-points, 768-point k-mesh for the field's response in a reduced basis): 26 min on 16 vCPUs (Intel Xeon).", "pydefect, finite-size charge corrections, 16 runs: 2 to 3 s each on 4 vCPUs, summing to 44 s.", "Its runs, timed or not, include those on the perfect crystal, and the semilocal search for the defect's structures."]}}